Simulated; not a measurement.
{"formula": "ScIn3S6", "space_group": "P2_1/m", "property": "band gap", "method": {"name": "HSE06, without phonons or spin–orbit coupling, but for the values that name the coupling", "program": "dft", "known_error": "In our tests on 150 semiconductors to which it gave 1 to 4 eV, HSE06 missed the measured gap by 0.3 eV on average, and was up to about 1 eV too narrow in ionic ones."}, "notes": ["HSE06's band edges were sought on its k-mesh, at points where the ground state's bands lie at or near their edges, and where its own levels pointed to a narrower gap. So a place that symmetry doesn't fix is usually taken from those bands, and is only rough.", "Coordinates of k are in the reciprocal axes of the conventional cell."], "structure": {"cell": {"a": 10.662, "b": 3.8, "c": 11.128, "beta": 111.35}, "sites": [["Sc", "2e", 0.1909, 0.25, 0.0446], ["In", "2e", 0.3345, 0.25, 0.4309], ["In", "2e", 0.5907, 0.25, 0.166], ["In", "2e", 0.9843, 0.25, 0.7031], ["S", "2e", 0.1067, 0.25, 0.4537], ["S", "2e", 0.2392, 0.25, 0.8047], ["S", "2e", 0.5646, 0.25, 0.3973], ["S", "2e", 0.5963, 0.25, 0.929], ["S", "2e", 0.7678, 0.25, 0.7552], ["S", "2e", 0.9608, 0.25, 0.093]], "relaxed_in": "r²SCAN", "starting_structure": "a calculated one from the Alexandria database"}, "values": {"band_gap_eV": 2.06, "gap_type": "indirect", "valence_top_at": "near k = (0.45, 0.18, 0.02)", "conduction_bottom_at": "Γ", "least_direct_gap_eV": 2.3, "least_direct_gap_at": "Γ", "band_gap_with_spin_orbit_eV": 2.06}, "ground_state": {"method": "r²SCAN", "program": "dft", "energy_above_hull_meV_per_atom": 85, "band_gap_eV": 1.62, "magnetic_order": "none"}, "notes_on_the_results": {"notes": ["Spin–orbit coupling doesn't change the gap in r²SCAN on this structure, and so is taken not to change HSE06's."]}, "run_times": {"this_property": ["HSE06 single point with band energies (20 atoms, 30 k-points, bands at 8 k-points): 52 s on 16 vCPUs (AMD EPYC).", "r²SCAN+SOC single point with band energies (20 atoms, 24 k-points, with a search for the band edges over many further k-points): 25 s on 16 vCPUs (AMD EPYC).", "Together these used 21 vCPU-minutes.", "Of these, the runs added for a study of the band edges with spin–orbit coupling (methods run: r²SCAN+SOC) used 6.7 vCPU-minutes.", "A calculation may also rest on runs that weren't added for it."]}}